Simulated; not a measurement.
{"formula": "SrAgIrF6", "space_group": "P-31c", "property": "refractive index and optical absorption", "method": {"name": "r²SCAN with spin–orbit coupling, by independent particles, with the shift that would give HSE06's gap without the coupling, and without excitons, local fields or phonons", "program": "dft", "known_error": "In our tests it missed 15 measured gaps of compounds of Tl, Pb or Bi by 0.4 eV on average, mostly too low, and eight refractive indices were 4% too high."}, "notes": ["Each transition is smeared by 0.1 eV, which limits how well an onset is placed.", "If this gap lies between the filled and the empty d levels of Ir, excitations within that shell can absorb light far below it.", "The onsets share the error of HSE06's gap. We have no test on such crystals, and in our tests on nine compounds of Pd, Pt or Ir without moments, none an oxide, fluoride or chloride, HSE06 missed the measured gap by 0.3 eV on average, either way.", "The remaining notes are on the crystal's structure and ground state.", "r²SCAN puts Cu's and Ag's filled d levels too high, so such a compound's gap is typically 1 to 2 eV too narrow, and can close.", "With spin–orbit coupling a gap in r²SCAN is usually too narrow, so it needn't be nearer the real one than the gap without."], "caution": "The crystal's structure or ground state is in some doubt; see the notes after the results.", "structure": {"cell": {"a": 6.322, "c": 7.324}, "sites": [["Ag", "2b", 0, 0, 0], ["Sr", "2c", "1/3", "2/3", 0.25], ["Ir", "2d", "2/3", "1/3", 0.25], ["F", "12i", 0.0542, 0.3839, 0.6206]], "relaxed_in": "r²SCAN", "starting_structure": "a calculated one from the Alexandria database"}, "values": {"refractive_index_at_long_wavelengths": 1.7, "electronic_permittivity": 2.88, "refractive_index_at_589_nm": 1.72, "refractive_index_at_589_nm_by_polarisation": {"across c": 1.73, "along c": 1.7}, "birefringence_at_long_wavelengths": 0.034, "birefringence_at_589_nm": 0.039, "abbe_number": 39, "onset_of_direct_absorption_at_1_per_μm_eV": 3.83, "onset_above_band_gap_eV": 0.38, "onset_of_direct_absorption_at_10_per_μm_eV": 5.53, "direct_absorption_at_589_nm_per_μm": 0, "efficiency_of_an_ideal_solar_cell_0.5_μm_thick_by_direct_absorption_percent": 0.4}, "ground_state": {"method": "r²SCAN", "program": "dft", "energy_above_hull_meV_per_atom": 76, "magnetic_order": "none"}, "notes_on_the_results": {"notes": ["Every transition is moved up by 1.45 eV, which without the coupling would make the least direct gap 3.77 eV, as in HSE06. The coupling narrows r²SCAN's least direct gap by 0.32 eV, to 2.00 eV, which the shift makes 3.45 eV. It narrows r²SCAN's band gap by 0.32 eV, and the same change turns the 3.77 eV in HSE06 into 3.45 eV.", "Direct absorption that is under 1 per μm, but can still matter in a thick piece, begins at the least direct gap of 3.45 eV.", "Some polarisation reaches 1 per μm at 3.79 eV, and at 4.03 eV all of them do, a spread of 0.24 eV. By axis, it is first reached at 3.79 eV across c and 4.03 eV along c.", "Up to 10 eV, the mean ε₂, smoothed by 0.1 eV, has a peak of 1.7 at 5.8 eV.", "Without the coupling, by the same functional and shift, absorption would reach 1 per μm at 4.09 eV, which is 0.32 eV above its band gap of 3.77 eV; the spread between polarisations would be 0.12 eV; the index at 589 nm would be 1.72; the Abbe number would be 39.1; a film's efficiency would be 0.0%.", "The remaining notes are on the crystal's structure and ground state.", "The crystal's relaxation moved far from the starting structure."]}, "run_times": {"this_property": ["r²SCAN single point (18 atoms, 4×4×4 k-mesh): 12 s on 4 vCPUs (AMD EPYC).", "HSE06 single point with band energies (18 atoms, 4×4×4 k-mesh, bands at 3 k-points): 44 s on 16 vCPUs (AMD EPYC).", "r²SCAN+SOC single point with band energies (18 atoms, 4×4×4 k-mesh, with a search for the band edges over many further k-points): 10 s on 16 vCPUs (AMD EPYC).", "r²SCAN+SOC single point with independent-particle optics (18 atoms, 4×4×4 k-mesh, 16×16×16 k-mesh for the optics, 326 bands): 14 min on 16 vCPUs (AMD EPYC).", "r²SCAN single point with independent-particle optics (18 atoms, 4×4×4 k-mesh, 16×16×16 k-mesh for the optics, 163 bands): 43 s on 16 vCPUs (AMD EPYC).", "r²SCAN single point with independent-particle optics (18 atoms, 81 k-points, 163 bands, k·p interpolation between the k-points): 2.4 min on 4 vCPUs (Intel Xeon).", "Together these used 4.4 vCPU-hours."]}}